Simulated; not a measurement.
{"formula": "K", "space_group": "Im-3m", "property": "the thermal expansion, the Grüneisen parameter, and the volume and bulk modulus when warm", "method": {"name": "quasi-harmonic phonons, starting from the crystal as relaxed in r²SCAN", "program": "The DFT code; the learned potential PET-OMAD; the learned potential PET-MAD; the learned potential PET-OMat", "settings": {"functional": "r2SCAN", "axes": false}, "run_in": "r²SCAN", "by_quantity": ["bulk modulus: r²SCAN, Reuss's bound at 300 K", "Grüneisen parameter, linear thermal expansion: r²SCAN, quasi-harmonic to first order, at 300 K", "heat capacity: r²SCAN, quasi-harmonic to first order, at constant pressure, with the electrons' part, if any, at 300 K"], "in_general": "Phonons at a few wavevectors are calculated with the crystal pulled and pushed, after relaxing it in the chosen functional. Grüneisen's relation gives the expansion, at the volume of 0 K. Further anharmonicity and magnetic disorder are left out. For 50 simple crystals at 300 K, PBEsol and r²SCAN were typically 5–10% off measurement, and one time in ten a quarter off (Adachi, 2009; Corruccini and Gniewek, 1961; others). The DFT code gives the forces and stresses. Our own scripts take the compliance and the phonons by finite differences, and sum over the modes. Learned potentials, on structures that they relaxed, usually guide the choice of wavevectors and swelling.", "caveats": ["Learned potentials only chose its wavevectors and screened its stability.", "Here the full approximation takes each frequency as a straight line in the strain. In our test on seven cubic crystals, a fifth to a third of its rise over the first-order value came from that simplification.", "This first-order formula was chosen here over the full quasi-harmonic one because it matched measured expansions better, and this crystal may have been among those compared."]}, "caution": "Some of these results are doubtful; see the notes after them.", "structure": {"cell": {"a": 5.346}, "sites": [["K", "2a", 0, 0, 0]], "relaxed_in": "r²SCAN", "starting_structure": "a measured one from the Crystallography Open Database"}, "values": {"mean_linear_thermal_expansion_at_300_K_by_r²SCAN_in_10⁻⁶/K": 56.7, "mean_linear_thermal_expansion_from_300_to_1000_K_by_r²SCAN_in_10⁻⁶/K": null, "mean_Grüneisen_parameter_at_300_K_by_r²SCAN": 1.04, "thermal_pressure_coefficient_at_300_K_by_r²SCAN_in_MPa/K": 0.57, "Reuss_bulk_modulus_at_300_K_by_r²SCAN_in_GPa": "2.9 (and 3.4 at 0 K without vibrations)", "heat_capacity_at_constant_pressure_at_300_K_by_r²SCAN_in_J/(K·mol_of_atoms)": 26.7, "volume_at_300_K_with_vibrations_by_r²SCAN_in_Å³_per_atom": "80.42 (and 76.39 without them)", "mean_linear_thermal_expansion_at_300_K_in_the_full_quasi-harmonic_approximation_by_r²SCAN_in_10⁻⁶/K": 74.1, "share_of_the_positive_part_of_the_expansion_at_300_K_that_modes_with_a_negative_Grüneisen_parameter_cancel_by_r²SCAN_in_%": 0}, "notes_on_the_results": {"notes": ["Thermal expansion, quasi-harmonic to first order, in the DFT code with r²SCAN. The phonons are frozen waves at 14 special wavevectors, in supercells of up to 12 atoms, with the crystal pulled and pushed by up to 0.8%. The wavevectors were chosen by the learned potential PET-MAD, which gives 104 × 10⁻⁶/K for the mean coefficient, on a structure that the potential relaxed and DFT didn't. To judge by it, this set may miss the mean coefficient by 11.0 × 10⁻⁶/K.", "At 300 K the mean linear coefficient is 56.7 × 10⁻⁶/K. The mean coefficient is 53.8 at 100 K and 56.1 at 200 K. By 400 K its mean length has changed by over 1.7%, beyond which this first-order theory isn't trusted. At face value, and if the crystal stays solid, it gives 57.0 at 400 K, 57.2 at 500 K, 57.6 at 700 K, 58.1 at 1000 K, 58.6 at 1300 K and an average of 57.5 from 300 to 1000 K, which isn't counted as a result. The modes and the stiffness are kept as at 0 K, so a real crystal's coefficient usually rises further when hot.", "At 300 K the coefficient is the mean Grüneisen parameter, 1.04, times the heat capacity, 0.55 J/(K cm³), over three times the bulk modulus, 3.3 GPa by Reuss's bound, all at the volume that zero-point motion gives at 0 K. The first two multiply to the thermal pressure coefficient, by which the pressure rises at fixed volume: 0.57 MPa/K. The full quasi-harmonic approximation, which lets the crystal soften as it swells, gives 74.1 × 10⁻⁶/K, which is no surer. Here the full approximation takes each frequency as a straight line in the strain. In our test on seven cubic crystals, a fifth to a third of its rise over the first-order value came from that simplification.", "The lowest third of the modes, at 29 cm⁻¹ on average, have a Grüneisen parameter of 0.97, and add 17.3 × 10⁻⁶/K to the mean coefficient. For the middle third (53 cm⁻¹) those are 0.96 and 17.0, and for the highest (71 cm⁻¹) 1.24 and 21.9. In our test, a finer set of wavevectors typically moved such a parameter by under 0.1, but by up to 0.4, and a frequency by up to 6%. The electrons add 0.5 × 10⁻⁶/K to the mean coefficient. No mode at these wavevectors has a negative Grüneisen parameter.", "Zero-point motion changes the static crystal's volume by +0.64%, and warming to 300 K by a further +4.60%, which makes 80.42 Å³ per atom. That takes the bulk modulus from the static crystal's 3.4 GPa to 2.9. The heat capacity at 300 K is 25.3 J/(K·mol of atoms) at constant volume, and 26.7 at constant pressure. Of each, 0.5 is the electrons'.", "The calculated modes' frequencies follow, in cm⁻¹ at the volume of 0 K, with each one's Grüneisen parameter under an even pressure in brackets. At q = (1/6, 0, 0), which stands for 2.8% of the zone: 2 × 18 (0.54), 22 (1.63). At q = (1/3, 1/6, 0), which stands for 11.1% of the zone: 22 (1.11), 37 (0.56), 54 (1.30). At q = (1/2, 1/3, 0), which stands for 11.1% of the zone: 24 (1.25), 49 (0.56), 74 (1.42). At q = (1/2, 1/6, 1/6), which stands for 11.1% of the zone: 32 (0.84), 53 (0.93), 68 (1.31). At q = (2/3, 1/3, 1/6), which stands for 11.1% of the zone: 34 (0.77), 62 (1.02), 74 (1.34). At q = (1/6, 1/6, 1/6), which stands for 3.7% of the zone: 2 × 22 (0.84), 46 (1.15). At q = (1/3, 1/3, 1/6), which stands for 11.1% of the zone: 27 (1.17), 44 (0.83), 68 (1.33). At q = (1/2, 1/2, 1/6), which stands for 5.6% of the zone: 29 (1.28), 52 (0.79), 76 (1.45). At q = (1/2, 1/3, 1/3), which stands for 11.1% of the zone: 39 (1.09), 58 (1.22), 71 (1.34). At q = (1/2, 0, 0), which stands for 2.8% of the zone: 2 × 51 (0.72), 54 (1.54). At q = (2/3, 1/6, 0), which stands for 11.1% of the zone: 51 (1.03), 62 (0.78), 73 (1.21). At q = (5/6, 1/6, 1/6), which stands for 3.7% of the zone: 55 (0.83), 2 × 72 (1.06). At P, which stands for 0.9% of the zone: 3 × 60 (1.31). At q = (5/6, 0, 0), which stands for 2.8% of the zone: 71 (1.04), 2 × 71 (0.90). Here q is in the reciprocal axes of the conventional cell.", "In DFT the crystal is stable at the wavevectors that were calculated, near the volume that zero-point motion gives it. The electrons are smeared by 0.25 eV, which can hide an instability that comes from states near the Fermi level. The crystal is stable throughout the zone in the learned potential PET-MAD, on a structure that the potential relaxed and DFT didn't. But in the learned potentials PET-OMAD and PET-OMat, which relax the structure in place of DFT, the crystal has imaginary modes of 49i and 10i cm⁻¹ at rest or under a slight strain. None of the distortions that DFT tried, frozen in with nothing relaxed, lowers its energy noticeably. If it has a very soft mode after all, DFT's wavevectors miss what that adds. Left out are defects, melting and other changes of phase, and any anharmonicity beyond the modes' shift with strain. In our test the first-order coefficient in plain r²SCAN was 14 to 32% too low for Li, Na, K, Mg and Al."], "on_the_method": {"caveats": ["The crystal is stable throughout the zone in the learned potential PET-MAD, on a structure that the potential relaxed and DFT didn't. But in the learned potentials PET-OMAD and PET-OMat, which relax the structure in place of DFT, the crystal has imaginary modes of 49i and 10i cm⁻¹ at rest or under a slight strain.", "None of the distortions that DFT tried, frozen in with nothing relaxed, lowers its energy noticeably. If it has a very soft mode after all, DFT's wavevectors miss what that adds. Left out are defects, melting and other changes of phase, and any anharmonicity beyond the modes' shift with strain. In our test the first-order coefficient in plain r²SCAN was 14 to 32% too low for Li, Na, K, Mg and Al.", "For the middle third (53 cm⁻¹) those are 0.96 and 17.0, and for the highest (71 cm⁻¹) 1.24 and 21.9. In our test, a finer set of wavevectors typically moved such a parameter by under 0.1, but by up to 0.4, and a frequency by up to 6%."]}}, "run_times": {"this_calculation": ["The learned potential PET-OMAD, relaxation, and quasi-harmonic phonons in supercells (1-atom unit cell): 14 s on 4 vCPUs (Intel Xeon).", "The learned potential PET-MAD, relaxation, and quasi-harmonic phonons in supercells (1-atom unit cell): 17 s on 4 vCPUs (Intel Xeon).", "The learned potential PET-OMat, relaxation, and quasi-harmonic phonons in supercells (1-atom unit cell): 14 s on 4 vCPUs (Intel Xeon).", "The learned potential PET-MAD, search for soft phonons and shears in small supercells, with nothing relaxed (1-atom unit cell, 11 irreducible q-points): 17 s on 4 vCPUs (Intel Xeon).", "The learned potential PET-OMat, search for soft phonons and shears in small supercells, with nothing relaxed (1-atom unit cell, 11 irreducible q-points): 12 s on 4 vCPUs (Intel Xeon).", "r²SCAN single point, 17 runs: from 4 s (1 atom, 15×15×15 k-mesh) to 13 s (4 atoms, 784 k-points) on 4 vCPUs (AMD EPYC), summing to 2.2 min.", "r²SCAN single point, 25 runs: from 7 s (3 atoms, 945 k-points) to 39 s (12 atoms, 45 k-points) on 16 vCPUs, summing to 5.8 min.", "Together these used 1.8 vCPU-hours."]}}